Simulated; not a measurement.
{"formula": "Al2O3", "space_group": "R-3c", "property": "a calculation that gave no result", "of": {"calculation": "a search for hops in a learned potential", "settings": {"ion": "Al", "by": "vacancy"}}, "method": {"name": "a search for hops in a learned potential, for the crystal as relaxed in r²SCAN", "program": "UPET 0.3.1, and the DFT code"}, "notes": ["The remaining notes are on the crystal's structure and ground state.", "The gap in r²SCAN is typically 20 to 30% too narrow, by our tests."], "structure": {"cell": {"a": 4.759, "c": 12.995}, "sites": [["Al", "12c", 0, 0, 0.1481], ["O", "18e", 0.3064, 0, 0.25]], "relaxed_in": "r²SCAN", "starting_structure": "a measured one from the Crystallography Open Database"}, "ground_state": {"method": "r²SCAN", "program": "dft", "energy_above_hull_meV_per_atom": 0, "magnetic_order": "none"}, "notes_on_the_results": {"notes": ["No barrier is given for Al by vacancies, since the search in the learned potential failed to reach the saddle of a hop that may decide the barrier, and a second search, in PET-OMat, gave no sound path either. So DFT had no sound path to calculate. The search ran in the learned potential PET-MAD, in a supercell of 80 atoms that repeats every 9.5 Å, with the crystal's lattice held. The vacancy and its saddles were then relaxed again in a cell of 320 atoms (14.0 Å), whose energies are given. The potential has no notion of charge. The vacancy is split, with one Al between two empty sites that lie 3.85 Å apart (that Al has 6 O at 1.91 Å and 6 Al at 2.80 Å). It is 0.78 eV higher on a single site. Energies are counted from the vacancy's lowest form. The vacancy's lowest hops are one from the split vacancy to the plain vacancy, of 1.92 Å along c, with its saddle at 1.84 eV; one from the plain vacancy to the plain vacancy, of 2.79 Å, at 2.25 eV; one from the split vacancy to the split vacancy, in which 3 atoms move together, by 2.65, 1.92 and 1.92 Å, at 2.31 eV; one from the plain vacancy to the plain vacancy, of 3.22 Å, at 2.33 eV; one from the split vacancy to the plain vacancy, in which 2 atoms move together, by 2.65 and 1.92 Å, at 2.50 eV. Of 11 candidate hops, 9 were followed to a saddle, and 2 of those proved to be several hops in a row. As the potential relaxes them, without DFT, the hops that it followed to a saddle cross the crystal in all three directions at 2.25 eV, which is at best an upper limit. That figure doesn't count as a value. Halfway along, and roughly relaxed by the potential in the smaller cell, one hop whose saddle wasn't reached lies at 2.26 eV. The search broke down there, so that is no result. Every barrier, place, length and energy here, but the perfect crystal's, comes from structures that the learned potential relaxed and DFT didn't. Fixed settings of the search for hops, unless a run says otherwise: BFGS relaxes the defect's forms to 0.015 eV/Å or for 150 steps, whichever comes first. A band starts with 5 to 9 images between its ends, and has springs of 1 eV/Å² and the improved tangent. FIRE moves it to 0.3 eV/Å or for 25 steps, and then, with its top image climbing and looser limits for the others, to 0.04 eV/Å or for 80 steps. A band that passes a resting place is split there. A top image that hasn't settled is then moved on its own, by BFGS. A hop is given up if its ends relax to other places, if over 0.12 eV/Å is left on its top image, or if an atom jumps over 2.2 Å between images. In a larger cell BFGS relaxes each form and saddle to 0.01 eV/Å or for 110 steps, with a saddle kept from moving along its band. Any band still running 120 minutes into the search is stopped, and so is any relaxation at 180 minutes. Within one search, any second potential only recalculates the energies, with no atom moved, and its figures aren't given here.", "In hindsight, the atoms don't move in step in the hops whose moves are 2.65, 1.92 and 1.92 Å; and 2.65 and 1.92 Å, though they're said to move together. At the top of each path, at least one of them has under a third of the fastest one's pace, for the length of its move."]}, "run_times": {"this_calculation": ["The learned potential PET-MAD, relaxations and nudged elastic bands for a vacancy's hops (79 atoms, at least 9 paths, minima and saddles relaxed again with 319 atoms): 21 min on 16 vCPUs (AMD EPYC).", "The learned potential PET-OMat, relaxations and nudged elastic bands for a vacancy's hops (79 atoms, at least 7 paths, minima and saddles relaxed again with 319 atoms): 20 min on 16 vCPUs (AMD EPYC).", "Together these used 11 vCPU-hours."]}}